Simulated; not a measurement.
{"formula": "InAl3As4", "space_group": "P-43m", "property": "a dopant's or impurity's charge states, levels and formation energy", "of": {"defect": "K on Al's site"}, "series": ["Guests on Al's site in InAl3As4 (P-43m)", "K on Al's site in different crystals"], "results": {"r²SCAN": {"method": {"name": "r²SCAN supercell at one k-point, searched from several starting structures in PBEsol, corrected for its size, and set against HSE06's band edges, with the energies of the states that are stable or nearly so from a larger supercell of 96 atoms", "program": "VASP 6.6.1 for the supercells and the alignment of the band edges, and our DFT code for the host's permittivities, gap in HSE06 and competing phases, with our own scripts for the search, the relaxations and the size correction", "known_error": "As it's run here, against 16 measured levels of s and p elements on a site (12 in Si or Ge), this method was 0.09 eV off on average, or 7% of the gap (34% at worst), where guessing mid-gap is 31% off. That passed our mark. It gave no value for 2 more. The tests of the method as it's run here weren't blind: the calculation, and our rules for which values count, were refined after results on those cases had been seen, though nothing was fitted to them. Localised holes have come out as much as 0.8 eV too deep, which for Zn in Ga₂O₃ was 108% of the measured depth. Formation energies were checked only for 8 interstitial 3d metals in Si, and were 0.43 eV (16%) from measured ones on average, and mostly too low.", "formation_energies": "They are VASP's, all raised by 0.02 eV, which is our DFT code's difference from it on single points at a charge of −2, each with its own elements. That is because VASP's PAW files here are lighter."}, "values": {"host_band_gap_in_HSE06_eV": 2.15, "stable_charges": [0, -1, -2], "further_charges_may_be_stable": true, "transition_levels": [{"charges": "0/-1", "above_valence_band_eV": null, "below_conduction_band_eV": null}, {"charges": "-1/-2", "rests_on": "the carrier's orbital in the distorted cell without it, which avoids self-interaction", "above_valence_band_eV": 1.23, "below_conduction_band_eV": 0.92, "kind": "hole localised at the defect"}], "formation_energy_with_fermi_level_at_valence_band_top_eV": {"0": null, "-1": 4.26, "-2": 5.5}, "formation_energy_with_fermi_level_in_mid_gap_eV": 3.19, "growth_for_these_energies": {"favours_the_defect": "most", "chemical_potentials_from_elements_at_0_K_eV": {"K": -1.18, "Al": -1.1}, "in_equilibrium_with": ["the phases into which the crystal would decompose, in its place", "solid InAs from the Materials Project", "solid K₃As₇ from the Materials Project", "solid K₂In₂As₃ from the Materials Project", "solid AlAs from the Materials Project"]}, "unpaired_electrons": {"-1": 1, "-2": 0}, "capture_of_a_carrier": {"charge_before": -1, "captures": "electron", "zero_phonon_line_eV": 0.92, "relaxation_energy_eV": 0.29, "classical_barrier_to_nonradiative_capture_eV": 0.34, "emission_peak_if_radiative_eV": 0.63, "emission_width_at_300_K_eV": 0.31}}, "bader_charges": {"method": "Bader's partition of r²SCAN's density in our DFT code, on VASP's structures and spins, in units of e. They are usually much smaller than formal charges.", "by_the_cell's_charge": {"−2": {"guest": 0.73, "atom_that_it_replaces": 2.09, "nearest_neighbours": [{"element": "In", "count": 1, "mean_charge": 0.76, "in_the_perfect_crystal": 0.83}, {"element": "As", "count": 4, "mean_charge": -1.67, "in_the_perfect_crystal": -1.78}]}}}, "second_code": {"method": "Our DFT code repeated the stable states in r²SCAN as single points on VASP's structures and spins, with its own PAW files and its own energies of the elements. It then searched each for a lower electronic state, with the spin free and the atoms held. The structures, the band edges, any change in a larger supercell and any hydrogen-like estimate are taken from the first calculation, so those aren't checked. For a localised carrier only the closed shell at its structure was repeated, since its energy is taken from that.", "levels_above_valence_band": {"(−1/−2)": {"VASP_eV": 1.23, "dft_eV": 1.22, "difference_as_percent_of_the_gap": -0.5}}, "formation_energy_from_the_elements_in_mid_gap": {"VASP_eV": 3.09, "dft_eV": 3.1, "difference_as_percent": 0.5}, "search_by_charge": {"−2": "It found no state more than 0.05 eV lower."}}}, "HSE06": {"method": {"name": "HSE06 supercell at one k-point, with the atoms relaxed from where r²SCAN left them after a search in PBEsol, and from its own state with a further hole, and corrected for its size, with r²SCAN's changes of energy in a larger supercell of 96 atoms", "program": "Our DFT code, after the semilocal runs in VASP 6.6.1, with our own scripts for the search, the relaxations and the size correction", "known_error": "As it's run here, against 18 measured levels of s and p elements on a site (13 in Si or Ge), this method was 0.08 eV off on average, or 9% of the gap (36% at worst), and mostly too high, where guessing mid-gap is 32% off. That passed our mark. The tests of the method as it's run here weren't blind: the calculation, and our rules for which values count, were refined after results on those cases had been seen, though nothing was fitted to them. It usually binds a localised hole less deeply than the study in r²SCAN does."}, "values": {"host_band_gap_eV": 2.15, "stable_charges": [1, 0, -1, -2], "further_charges_may_be_stable": true, "transition_levels": [{"charges": "+1/0", "above_valence_band_eV": 0.3, "below_conduction_band_eV": 1.85}, {"charges": "0/-1", "above_valence_band_eV": 0.76, "below_conduction_band_eV": 1.4}, {"charges": "-1/-2", "above_valence_band_eV": 1.07, "below_conduction_band_eV": 1.08}]}}, "DD-RSH-CAM": {"method": {"name": "DD-RSH-CAM supercell at one k-point, with the atoms relaxed from where r²SCAN left them after a search in PBEsol, and corrected for its size, with r²SCAN's changes of energy in a larger supercell of 96 atoms", "program": "Our DFT code, after the semilocal runs in VASP 6.6.1, with our own scripts for the search, the relaxations and the size correction", "known_error": "As it's run here, against 16 measured levels of s and p elements on a site (13 in Si or Ge), this method was 0.10 eV off on average, or 10% of the gap (42% at worst), and mostly too high, where guessing mid-gap is 31% off. That passed our mark. It gave no value for 2 more. The tests of the method as it's run here weren't blind: the calculation, and our rules for which values count, were refined after results on those cases had been seen, though nothing was fitted to them. Localised holes have come out over 1 eV too deep, which for Li in MgO is over 150% of the measured depth."}, "values": {"host_band_gap_eV": 2.26, "stable_charges": [1, 0, -1, -2], "transition_levels": [{"charges": "+1/0", "above_valence_band_eV": 0.38, "below_conduction_band_eV": 1.88}, {"charges": "0/-1", "above_valence_band_eV": 0.81, "below_conduction_band_eV": 1.44}, {"charges": "-1/-2", "above_valence_band_eV": 1.14, "below_conduction_band_eV": 1.12}]}}}, "formation_energy_from_the_elements_in_mid_gap": {"about": "The guest comes from its element at 0 K, and any atom that it replaces returns to its own, so no compound limits their chemical potentials. The Fermi level is in the middle of HSE06's gap, and each method has its own lowest charge there. The elements have r²SCAN's structures and magnetic orders in each method, but for weak moments and moves worth under 0.05 eV, and any change that r²SCAN found in a larger supercell is added in each, unless the notes on HSE06 say otherwise. Unless it's noted otherwise, the r²SCAN and rev-vdW-DF2 values are VASP's, shifted by our DFT code's difference from it on single points in r²SCAN. The HSE06 value comes from the same code and supercells as its levels, with no dispersion forces. The rev-vdW-DF2 value comes from single points in VASP on r²SCAN's structures and spins, at each charge within 0.5 eV of the lowest in r²SCAN. HSE06's and rev-vdW-DF2's formation energies haven't been checked against measurements. The charge in mid-gap is −1 in r²SCAN, −2 in HSE06.", "r²SCAN": {"program": "VASP, shifted towards our DFT code", "charge": -1, "energy_eV": 3.1}, "HSE06": {"program": "our DFT code", "charge": -2, "energy_eV": 3.44, "by_charge_with_fermi_level_at_valence_band_top_eV": {"+1": 3.47, "0": 3.77, "−1": 4.52, "−2": 5.59}}, "rev-vdW-DF2": {"no_value": "In r²SCAN the state in mid-gap has a localised carrier that this functional isn't expected to hold, so it wasn't run."}, "agreement": {"on_the_sign": "they agree", "spread_eV": 0.34, "spread_as_percent_of_the_mean_size": 10}}, "explaining_quantities": {"about": "These are for the first supercell, and the charges that came out stable, except those whose energy is only an estimate. Each functional relaxes from the last one's structure, and stops once it's predicted to gain under 8 meV more (16 in r²SCAN, after its first step), so distances may be a few hundredths of an Å off its own minimum, or still the last one's. One k-point can split bonds that should be equal, by as much as 6% for a soft centre in a narrow gap, and so a splitting of that size doesn't show a real distortion. A guest's move off its site may be false too. Orbitals are Kohn–Sham ones at the supercell's one k-point, which misses the band edges, and count from that functional's own valence-band top with no correction for the cell's charge, so they aren't transition levels. The nearest atoms needn't all be bonded.", "host_band_edges_on_r²SCAN's_structure_with_the_mean_potentials_aligned": {"r²SCAN": {"valence_band_top_eV": 0.0, "conduction_band_bottom_eV": 1.87}, "HSE06": {"valence_band_top_eV": -0.21, "conduction_band_bottom_eV": 1.94}}, "host_static_permittivity_in_r²SCAN_principal_values": [11.2, 11.2, 11.2], "r²SCAN": {"moments_and_shares": "within VASP's atomic spheres", "nearest_atoms_of_the_replaced_atom_Å": {"As": [2.47, 2.47, 2.47, 2.47]}, "by_charge": {"-1": {"nearest_atoms_Å": {"As": [2.85, 2.92, 2.93, 2.93]}, "guest_off_its_site_Å": 0.6, "largest_move_of_a_host_atom_Å": 0.98, "percent_of_the_trapped_carrier_on_the_guest": 9}, "-2": {"nearest_atoms_Å": {"As": [2.96, 2.96, 2.97, 2.99], "In": [3.52], "Al": [3.66, 3.67]}, "guest_off_its_site_Å": 0.8, "largest_move_of_a_host_atom_Å": 1.28, "the_cell's_moment_μB": 0, "highest_filled_orbital": {"eV": 0.51, "percent_on_the_guest": 6}, "lowest_empty_orbital": {"eV": 2.23, "percent_on_the_guest": 1}}}}, "HSE06": {"moments_and_shares": "Hirshfeld's and Voronoi's, in our DFT code", "nearest_atoms_of_the_replaced_atom_Å": {"As": [2.47, 2.47, 2.47, 2.47]}, "by_charge": {"+1": {"nearest_atoms_Å": {"As": [2.98, 2.99, 3.04, 3.1], "Al": [3.64, 3.65], "In": [3.66]}, "guest_off_its_site_Å": 0.77, "largest_move_of_a_host_atom_Å": 0.76, "the_cell's_moment_μB": 3, "moment_on_the_guest_μB": 0.17, "highest_filled_orbital": {"eV": -0.36, "percent_on_the_guest": 2}, "lowest_empty_orbital": {"eV": 0.73, "percent_on_the_guest": 8}}, "0": {"nearest_atoms_Å": {"As": [2.93, 2.94, 3.0, 3.01]}, "guest_off_its_site_Å": 0.79, "largest_move_of_a_host_atom_Å": 0.84, "the_cell's_moment_μB": 2, "moment_on_the_guest_μB": 0.11, "highest_filled_orbital": {"eV": -0.19, "percent_on_the_guest": 4}, "lowest_empty_orbital": {"eV": 0.99, "percent_on_the_guest": 7}}, "-1": {"nearest_atoms_Å": {"As": [2.86, 2.93, 2.94, 2.94]}, "guest_off_its_site_Å": 0.63, "largest_move_of_a_host_atom_Å": 1.02, "the_cell's_moment_μB": 1, "moment_on_the_guest_μB": 0.06, "highest_filled_orbital": {"eV": 0.18, "percent_on_the_guest": 4}, "lowest_empty_orbital": {"eV": 1.07, "percent_on_the_guest": 6}}, "-2": {"nearest_atoms_Å": {"As": [2.94, 2.94, 2.96, 2.96], "In": [3.55], "Al": [3.65, 3.66]}, "guest_off_its_site_Å": 0.78, "largest_move_of_a_host_atom_Å": 1.24, "the_cell's_moment_μB": 0, "highest_filled_orbital": {"eV": 0.44, "percent_on_the_guest": 5}, "lowest_empty_orbital": {"eV": 2.54, "percent_on_the_guest": 1}}}}, "DD-RSH-CAM": {"moments_and_shares": "Hirshfeld's and Voronoi's, in our DFT code", "nearest_atoms_of_the_replaced_atom_Å": {"As": [2.47, 2.47, 2.47, 2.47]}, "by_charge": {"+1": {"nearest_atoms_Å": {"As": [2.98, 2.99, 3.04, 3.1], "Al": [3.64, 3.64], "In": [3.65]}, "guest_off_its_site_Å": 0.77, "largest_move_of_a_host_atom_Å": 0.77, "the_cell's_moment_μB": 3, "moment_on_the_guest_μB": 0.17, "highest_filled_orbital": {"eV": -0.36, "percent_on_the_guest": 2}, "lowest_empty_orbital": {"eV": 0.83, "percent_on_the_guest": 8}}, "0": {"nearest_atoms_Å": {"As": [2.93, 2.93, 3.01, 3.02], "In": [3.65]}, "guest_off_its_site_Å": 0.82, "largest_move_of_a_host_atom_Å": 0.84, "the_cell's_moment_μB": 2, "moment_on_the_guest_μB": 0.11, "highest_filled_orbital": {"eV": -0.2, "percent_on_the_guest": 3}, "lowest_empty_orbital": {"eV": 1.11, "percent_on_the_guest": 7}}, "-1": {"nearest_atoms_Å": {"As": [2.86, 2.93, 2.94, 2.94]}, "guest_off_its_site_Å": 0.65, "largest_move_of_a_host_atom_Å": 1.03, "the_cell's_moment_μB": 1, "moment_on_the_guest_μB": 0.06, "highest_filled_orbital": {"eV": 0.2, "percent_on_the_guest": 4}, "lowest_empty_orbital": {"eV": 1.19, "percent_on_the_guest": 6}}, "-2": {"nearest_atoms_Å": {"As": [2.94, 2.94, 2.95, 2.96], "In": [3.54], "Al": [3.64, 3.65]}, "guest_off_its_site_Å": 0.78, "largest_move_of_a_host_atom_Å": 1.25, "the_cell's_moment_μB": 0, "highest_filled_orbital": {"eV": 0.45, "percent_on_the_guest": 5}, "lowest_empty_orbital": {"eV": 2.64, "percent_on_the_guest": 1}}}}}, "structure": {"host": {"relaxed_in": "r²SCAN", "relaxed_by": "our DFT code", "cell": {"a": 5.781}, "sites": [["In", "1a", 0, 0, 0], ["Al", "3c", 0, 0.5, 0.5], ["As", "4e", 0.2605, 0.2605, 0.2605]], "starting_structure": "an ordered model of a disordered alloy, made by putting other elements into a structure from the Materials Project or the Crystallography Open Database and relaxing it with the learned potential PET-OMat"}, "defect_in_r²SCAN": {"supercell_vectors_Å": [[-5.781, -5.781, 5.781], [-5.781, 5.781, 5.781], [-5.781, 0.0, -11.561]], "the_16_nearest_atoms_from_the_guest_by_charge_Å": {"-1": [["As", -1.77, 1.55, -1.62], ["As", 2.03, 1.06, 1.81], ["As", 1.98, -1.87, -1.08], ["As", -1.3, -1.91, 1.81], ["In", 0.4, 2.6, -2.66], ["Al", -2.71, 2.64, 0.35], ["Al", -2.71, -0.42, -2.7], ["In", 0.41, 2.46, 3.19], ["Al", 3.29, 2.5, 0.39], ["Al", -2.58, -0.48, 3.22], ["In", 0.42, -3.29, -2.53], ["Al", 3.28, -0.49, -2.52], ["Al", -2.58, -3.34, 0.4], ["As", -3.93, 0.96, 1.68], ["As", -3.93, -1.8, -1.05], ["As", -1.13, 3.98, 1.68]], "-2": [["As", 1.88, 1.6, 1.63], ["As", -2.04, 0.89, -1.95], ["As", -2.02, -1.99, 0.9], ["As", 1.19, -1.98, -1.9], ["In", -0.39, 2.48, 2.47], ["Al", 2.62, 2.52, -0.47], ["Al", 2.63, -0.5, 2.51], ["Al", -3.32, 2.37, -0.56], ["In", -0.47, 2.34, -3.36], ["Al", -3.33, -0.61, 2.36], ["In", -0.48, -3.41, 2.36], ["Al", 2.54, -0.6, -3.34], ["Al", 2.53, -3.44, -0.57], ["As", -1.87, 0.82, 3.83], ["As", 3.88, 0.87, -1.82], ["As", -1.88, 3.87, 0.85]]}}}, "notes": {"on all the methods": ["Charges from +4 to −2 were calculated, in a supercell of 48 atoms whose images lie 10.0 Å apart. There, at one mean-value k-point, away from Γ, VASP relaxed 110 defect structures with PBEsol, and then, with r²SCAN, the best at each charge that the defect held. A relaxation stops, often at its first step in the second functional, once it is predicted to gain under 4 meV more in the first or 8 meV in the second (16 after its first step), and that gain is counted. One that runs out of steps may have up to 50 meV left. The size correction (after Kumagai and Oba) uses a static permittivity of 11.2. Of the structures in PBEsol, 60 began from random distortions, at charges of +2, +1, 0, −1 and −2. Where PBEsol left other forms near the best there, the lowest few were relaxed in r²SCAN too. Last, twelve in PBEsol began from the best structure of a nearby charge. That stage, with its finds carried to nearby charges, lowered the first supercell's own state by 0.05 eV at 0. Since the first supercell's size can decide between close structures, seven more of them, at charges of 0, −1 and −2, were relaxed in r²SCAN in a larger one too. No clearly lower state came of that.", "Only the nearest neighbours are listed, so longer bonds may be left out.", "Every value leaves out spin–orbit coupling, which in r²SCAN narrows the host's gap by 0.10 eV (5%).", "The host was relaxed with its symmetry kept. On a coarser k-mesh that both codes took, VASP's gap with the supercell's PAW files differs from our DFT code's in HSE06 by +0.001 eV (+0.0%), and in DD-RSH-CAM by +0.015 eV (+0.7%).", "DD-RSH-CAM's share of exact exchange comes from the electronic permittivity in r²SCAN, and wasn't made self-consistent. Fitted to the screening in the random-phase approximation on r²SCAN's bands, its inverse range is 1.19 Å⁻¹.", "The search can still miss a lower structure. In 91 settled defects of a random sample, twelve further random starting structures at each charge that they held lowered the least energy at some Fermi level by over 0.1 eV in 11, in r²SCAN's first supercell. The median of those falls was 0.4 eV (17% of the gap), and the largest 1.9 eV. Counting unstable charges too, 27 of 424 states fell by over 0.1 eV. This record's values include no such further random structures.", "At a charge of 0, the stage with random starts replaced the search's earlier state, for a gain of under 0.5 eV. That earlier state may not have gone on to any larger supercell or hybrid, where it could be the lower. ", "To scale any error here, 0.1 eV is 4.6% of this crystal's gap in HSE06. The tests and other runs of ours that the methods' notes cite mostly used earlier builds of the programs."], "on r²SCAN": ["Aligned by the mean electrostatic potential, HSE06's valence-band top lies 0.21 eV below r²SCAN's, and its conduction-band bottom 0.07 eV above r²SCAN's, whose gap is 1.87 eV with the supercell's settings. Unless it is said below, a deep level stays put while those edges move, so its depth changes by that edge's shift.", "With r²SCAN, VASP also relaxed the states that are stable or nearly so in a larger supercell, of 96 atoms whose images lie 14.2 Å apart, and corrected them likewise. That changed their energies by −0.01 eV at +1, +0.12 eV at 0, +0.13 eV at −1, +0.10 eV at −1 with the hole trapped and +0.12 eV at −2. One more state was run in that cell, but at a charge of +2, a carrier that was held in the first cell didn't stay localised there by our test, which can be too strict, so its energy is less sure. The results include those changes, while the structures are the first cell's. Any other charge takes the change of the nearest one that was repeated without a trapped carrier. Counting from the valence-band top, the first cell alone gave (+1/0) at 0.24 eV; (0/−1) unsettled at 0.70 eV; (−1/−2) at 1.21 eV. A still larger cell might move the formation energy by up to as much again, either way.", "The level (0/−1) isn't given: a further hole may well be held like the one before it, but this method can't show how deeply. At the level (−1/−2) the hole is localised on a single As (one with 2 Al, 1 In and 1 K neighbours). Its energy is taken from the orbital that it empties, in the distorted cell with that orbital filled, since r²SCAN would spread it out, and moves with the valence-band top from r²SCAN to HSE06. It isn't known whether the defect can turn positive.", "At a charge of −2, it has 4 As at 2.96 to 2.99 Å and 1 In at 3.52 Å, where Al had 4 As at 2.47 Å, and lies 0.8 Å off the site, and one As atom has moved 1.3 Å away from the defect's site. At a charge of −1 the defect has the localised hole. 55% of its orbital is on one As, with 9% on one K nearby. The As's 2 bonds to Al, of 2.39 Å, lengthen by 0.05 Å, its bond to In, of 2.56 Å, lengthens by 0.06 Å, and its bond to K, of 2.96 Å, shortens by 0.11 Å. The As moves 0.62 Å relative to those neighbours.", "These energies put the crystal 11 meV per atom above its competing phases of other formulas, which is within the functional's error, so it is taken as level with them, which narrows the chemical potentials' range or fixes them.", "At a charge of −1 the defect can capture an electron from the conduction-band bottom, which frees 0.92 eV. The atoms then move, by 3.0 amu^½ Å in mass-weighted distance, and give 0.29 eV to phonons, so the emission peaks at 0.63 eV. That relaxation includes its change of +0.09 eV from the first supercell to the larger one in r²SCAN. Of the first supercell's 0.20 eV, 0.08 eV is the correction for the cell's size, mostly for the ions' polarisation beyond it. The motion and its forces are only those within the cell. By the forces that set off that motion, the phonons' mean energy is 34 meV, and so the Huang–Rhys factor is 8.5. That makes the band 0.24 eV wide at half its height in the cold, and 0.31 eV at 300 K. The two states' parabolas cross 0.34 eV up, which is the classical barrier to capture without light. Any error in HSE06's gap passes into these energies. Stiff modes rule the phonons' mean energy, so the Huang–Rhys factor is a lower bound. In our tests of an earlier version of this method in GaN, emission peaks were 0.15 to 0.9 eV too low, or 4 to 26% of its gap.", "These further numbers aren't settled. States at a charge of +1 and 0 aren't counted, since this method can't put a further, loosely held hole on the same footing as the trapped first one. If they are counted, then by r²SCAN's own states, at +4, +3, +2, +1, 0, −1 and −2, without the trapped one, (+1/0) lies 0.36 eV above the valence-band top, and (0/−1) lies 0.84 eV above the valence-band top.", "These numbers aren't settled, and are only for information. With the Fermi level at the valence-band top, the formation energy came out at 4.18 eV or less at a charge of 0. A bound isn't a run's energy, but that of the next charge with a weakly bound carrier added.", "The supercell's shape and volume were held, and the strain around this K reaches its images, so the formation energies may be too high or too low.", "The chemical potentials rest on energies at 0 K in r²SCAN, by our DFT code, of the elements, the host and any competing phases, each relaxed within its symmetry and searched for lower magnetic states in small cells. Those phases were picked from lists of known and predicted crystals by earlier calculations and learned potentials' estimates, so one may have been missed. Unmeasured cells that seem to be only the host with a little of the guest weren't counted.", "The potentials depend on a compound of which our lists have no measured structure. If it isn't really so stable, the defect would usually cost less."], "on HSE06": ["Our DFT code then relaxed the perfect cell and nine of the defect's structures in HSE06, on the same lattice. The perfect cell's atoms moved by up to 0.01 Å, which gained 0.00 eV, and the defect's structures were given the same moves beforehand. The valence-band top and the gap of 2.15 eV are HSE06's by our DFT code for the crystal's own cell, whose atoms were relaxed likewise, but on a k-mesh and with its symmetry kept. That hardly changed the gap.", "At each structure's end our DFT code searched for a lower electronic state, with the net spin free. The atoms were held in that search, so it can miss a state that is lower only once they have moved. For the states that count it found none more than 0.03 eV lower.", "At a charge of 0 the defect was also relaxed from this hybrid's state at a charge of −1, with a further hole put on another As nearby, which gave the state that counts, whose gain on relaxing is from there. It takes the larger supercell's change at −1, whatever is said of its own charge.", "With r²SCAN, VASP also relaxed the states that are stable or nearly so in a larger supercell, of 96 atoms whose images lie 14.2 Å apart, and corrected them likewise. That changed their energies by −0.01 eV at +1, +0.12 eV at 0, +0.10 eV at −1 and +0.12 eV at −2. One more state was run in that cell, but at a charge of +2, a carrier that was held in the first cell didn't stay localised there by our test, which can be too strict, so its energy is less sure. HSE06 wasn't run in that cell, and its energies at those charges are given the same changes. Any other charge takes the change of the nearest one that was repeated without a trapped carrier. Where its own hole is spread and not trapped, that state takes the change of the one without it.", "Counting from the valence-band top, the study from r²SCAN's energies, in the same gap, has (0/−1) not settled; (−1/−2) at 1.23 eV. That study's energy at a charge of −1 isn't plain r²SCAN's, whose self-interaction tends to spread a carrier. The trapped hole's energy is taken from its orbital, as calculated in the same structure without that carrier.", "At a charge of −2, it has 4 As at 2.95 Å and 1 In at 3.55 Å, where Al had 4 As at 2.47 Å, and lies 0.8 Å off the site, and one As atom has moved 1.2 Å away from the defect's site. At a charge of −1, with one unpaired electron and 57% of the atoms' spin on one As, it has 4 As at 2.86 to 2.94 Å, where Al had 4 As at 2.47 Å, and lies 0.6 Å off the site, and one As atom has moved 1.0 Å away from the defect's site. At a charge of 0, with two unpaired electrons and 60% of the atoms' spin on two As, it has 4 As at 2.93 to 3.01 Å, where Al had 4 As at 2.47 Å, and lies 0.8 Å off the site, and 2 As atoms have moved 0.8 Å away from the defect's site. At a charge of +1, with three unpaired electrons and 60% of the atoms' spin on three As, it has 4 As at 2.98 to 3.10 Å, where Al had 4 As at 2.47 Å, and lies 0.8 Å off the site, and 2 As atoms have moved 0.8 Å away from the defect's site.", "The defect's own relaxation in HSE06 gained 0.02 eV at +3, 0.03 eV at +2, 0.01 eV at +1, 0.74 eV at 0, 0.01 eV at −1 and 0.02 eV at −2. With self-interaction taken out, the study in r²SCAN traps a hole 1.23 eV from the valence-band top, at a charge of −1. Methods can differ by half an eV or more on such a carrier, even on one structure.", "The atoms then move, by 2.8 amu^½ Å in mass-weighted distance, and give 0.31 eV to phonons, so the emission peaks at 0.78 eV. That relaxation includes its change of +0.09 eV from the first supercell to the larger one in r²SCAN. Of the first supercell's 0.22 eV, 0.06 eV is the correction for the cell's size, mostly for the ions' polarisation beyond it. The motion and its forces are only those within the cell. By the forces that set off that motion, the phonons' mean energy is 33 meV, and so the Huang–Rhys factor is 9.4. That makes the band 0.24 eV wide at half its height in the cold, and 0.31 eV at 300 K. The two states' parabolas cross 0.49 eV up, which is the classical barrier to capture without light. Any error in HSE06's gap passes into these energies. Stiff modes rule the phonons' mean energy, so the Huang–Rhys factor is a lower bound. This hybrid's light, as it's calculated here, wasn't checked against measurement.", "These further numbers aren't settled. A state at a charge of +4 isn't counted, since a carrier is held only weakly or loosely, and a distortion that wasn't calculated might trap it. If it is counted, then by HSE06's own states, at +4, +3, +2, +1, 0, −1 and −2, the uncounted state at a charge of +4 misses being stable by 1.48 eV. The energy of so spread a hole depends on the cell. At its one k-point, the perfect crystal's highest filled level lies 0.48 eV below the valence-band top, and the hole gains up to 0.11 eV by exchange with itself.", "The search can miss holes that are trapped on separate anions, and the hybrid was given a further start for them only where its notes say so, on one choice of atoms. So a state with several holes may lie lower than any here, by some tenths of an eV or more, which would move or add levels on the valence band's side.", "A further hole began with its spin parallel to the others. "], "on DD-RSH-CAM": ["Our DFT code then relaxed the perfect cell and eight of the defect's structures in DD-RSH-CAM, on the same lattice. The perfect cell's atoms hardly moved. The valence-band top and the gap of 2.26 eV are DD-RSH-CAM's by our DFT code for the crystal's own cell, whose atoms were relaxed likewise, but on a k-mesh and with its symmetry kept. That hardly changed the gap. DD-RSH-CAM's share of exact exchange falls from 100% at short range to 11% at long range, which is the inverse of the crystal's electronic permittivity, and is half way between at 0.4 Å.", "At each structure's end our DFT code searched for a lower electronic state, with the net spin free. The atoms were held in that search, so it can miss a state that is lower only once they have moved. For the states that count it found none more than 0.03 eV lower.", "With r²SCAN, VASP also relaxed the states that are stable or nearly so in a larger supercell, of 96 atoms whose images lie 14.2 Å apart, and corrected them likewise. That changed their energies by −0.01 eV at +1, +0.12 eV at 0, +0.10 eV at −1 and +0.12 eV at −2. One more state was run in that cell, but at a charge of +2, a carrier that was held in the first cell didn't stay localised there by our test, which can be too strict, so its energy is less sure. DD-RSH-CAM wasn't run in that cell, and its energies at those charges are given the same changes. Any other charge takes the change of the nearest one that was repeated without a trapped carrier. Where its own hole is spread and not trapped, that state takes the change of the one without it.", "Counting from the valence-band top, the study from r²SCAN's energies, in HSE06's gap of 2.2 eV, has (0/−1) not settled; (−1/−2) at 1.23 eV. That puts (−1/−2) 0.92 eV below HSE06's conduction-band bottom. That study's energy at a charge of −1 isn't plain r²SCAN's, whose self-interaction tends to spread a carrier. The trapped hole's energy is taken from its orbital, as calculated in the same structure without that carrier.", "At a charge of −2, it has 4 As at 2.95 Å and 1 In at 3.54 Å, where Al had 4 As at 2.47 Å, and lies 0.8 Å off the site, and one As atom has moved 1.2 Å away from the defect's site. At a charge of −1, with one unpaired electron and 56% of the atoms' spin on one As, it has 4 As at 2.86 to 2.94 Å, where Al had 4 As at 2.47 Å, and lies 0.6 Å off the site, and one As atom has moved 1.0 Å away from the defect's site. At a charge of 0, with two unpaired electrons and 60% of the atoms' spin on two As, it has 4 As at 2.93 to 3.02 Å, where Al had 4 As at 2.47 Å, and lies 0.8 Å off the site, and 2 As atoms have moved 0.8 Å away from the defect's site. At a charge of +1, with three unpaired electrons and 60% of the atoms' spin on three As, it has 4 As at 2.98 to 3.10 Å, where Al had 4 As at 2.47 Å, and lies 0.8 Å off the site, and 2 As atoms have moved 0.8 Å away from the defect's site.", "The defect's own relaxation in DD-RSH-CAM gained 0.02 eV at +3, 0.02 eV at +2, 0.01 eV at +1, 0.01 eV at 0, 0.01 eV at −1 and 0.01 eV at −2. With self-interaction taken out, the study in r²SCAN traps a hole 1.23 eV from the valence-band top, at a charge of −1. Methods can differ by half an eV or more on such a carrier, even on one structure.", "The atoms then move, by 2.8 amu^½ Å in mass-weighted distance, and give 0.30 eV to phonons, so the emission peaks at 0.82 eV. That relaxation includes its change of +0.09 eV from the first supercell to the larger one in r²SCAN. Of the first supercell's 0.21 eV, 0.06 eV is the correction for the cell's size, mostly for the ions' polarisation beyond it. The motion and its forces are only those within the cell. By the forces that set off that motion, the phonons' mean energy is 32 meV, and so the Huang–Rhys factor is 9.6. That makes the band 0.23 eV wide at half its height in the cold, and 0.31 eV at 300 K. The two states' parabolas cross 0.55 eV up, which is the classical barrier to capture without light. Any error in DD-RSH-CAM's gap passes into these energies. Stiff modes rule the phonons' mean energy, so the Huang–Rhys factor is a lower bound. This hybrid's light, as it's calculated here, wasn't checked against measurement.", "These further numbers aren't settled. A state at a charge of +4 isn't counted, since a carrier is held only weakly or loosely, and a distortion that wasn't calculated might trap it. If it is counted, then by DD-RSH-CAM's own states, at +4, +3, +2, +1, 0, −1 and −2, the uncounted state at a charge of +4 misses being stable by 1.17 eV. The energy of so spread a hole depends on the cell. At its one k-point, the perfect crystal's highest filled level lies 0.48 eV below the valence-band top, and the hole gains up to 0.20 eV by exchange with itself.", "The search can miss holes that are trapped on separate anions, and the hybrid was given a further start for them only where its notes say so, on one choice of atoms. So a state with several holes may lie lower than any here, by some tenths of an eV or more, which would move or add levels on the valence band's side."]}, "run_times": ["HSE06 single point, with a search for lower states, in our DFT code, 2 runs (48 atoms): 124 to 184 s each on 8 vCPUs (AMD EPYC, Intel Xeon).", "HSE06 relaxation, with a search for lower states, in our DFT code, 11 runs (48 atoms): 80 to 1,352 s each on 8 vCPUs (AMD EPYC, Intel Xeon).", "HSE06 band edges of the host in our DFT code, 2 runs (8 atoms): 7 to 12 s each on 16 vCPUs (AMD EPYC).", "HSE06 relaxation of the host's own cell in our DFT code (8 atoms): 13 s on 8 vCPUs (AMD EPYC).", "DD-RSH-CAM single point, with a search for lower states, in our DFT code, 2 runs (48 atoms): 95 to 121 s each on 8 vCPUs (AMD EPYC, Intel Xeon).", "DD-RSH-CAM relaxation, with a search for lower states, in our DFT code, 10 runs (48 atoms): 56 to 2,189 s each on 8 vCPUs (AMD EPYC, Intel Xeon).", "DD-RSH-CAM band edges of the host in our DFT code, 2 runs (8 atoms): 8 to 15 s each on 16 vCPUs (AMD EPYC).", "DD-RSH-CAM relaxation of the host's own cell in our DFT code (8 atoms): 19 s on 8 vCPUs (AMD EPYC).", "HSE06 single point of a reference in our DFT code, 2 runs (1 atoms): 9 to 11 s each on 8 vCPUs (AMD EPYC).", "r²SCAN single point, with a search for lower states, in our DFT code, 3 runs (48 atoms): 37 to 116 s each on 8 vCPUs (AMD EPYC, Intel Xeon).", "r²SCAN single point of a reference in our DFT code, 2 runs (1 atoms): 2 to 6 s each on 8 vCPUs (AMD EPYC, Intel Xeon)."]}